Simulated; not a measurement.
{"formula": "Ce2TaReN6", "space_group": "P2_1/c", "property": "relaxed structure and formation energy", "method": {"name": "r²SCAN", "program": "dft", "known_error": "On compounds other than oxides and halides in our tests, it missed measured formation enthalpies by 0.06 eV per atom and volumes by 1.6% on average. Its competing phases and elements may have used any of our builds. Put on one zero, their energies agreed within 0.13 meV per atom in nine of ten, but about one magnetic run in fifty ended in another state."}, "notes": ["A learned potential took the relaxation's first steps, and DFT finished it. No distortion of lower symmetry was looked for, except any that an order of spins or orbitals brings, so the crystal may be unstable against one.", "The values with spin–orbit coupling rest on a further run, with no atom moved. All the others leave it out.", "The hull is built from a list of measured and predicted phases of these elements, in the same method. Most of those were relaxed by a learned potential and then loosely by DFT, which in a few left the potential's cell as it was.", "In our tests the cohesive energies of 22 transition metals missed by 0.4 eV per atom on average, and a compound carries its elements' errors in proportion.", "The states at the Fermi level are averaged over about 0.1 eV.", "A label such as N1 counts that element's sites, in the structure's order.", "The formation energy is relative to fcc Ce, bcc Ta, hcp Re and N₂ molecules.", "Our list of phases has no other structure of this formula, so none was compared.", "r²SCAN leaves the 4f electron of trivalent Ce at the Fermi level, which can make an insulator a metal. A partly filled 4f shell has several states in r²SCAN, and a calculation can end in one that is up to 0.1 eV per atom above the lowest."], "values": {"formation_energy_eV_per_atom": -1.228, "energy_above_hull_meV_per_atom": 22, "cohesive_energy_eV_per_atom": 6.45, "band_gap_eV": 0.0, "states_at_fermi_level_per_eV_per_atom": 0.57, "unenhanced_sommerfeld_coefficient_mJ_per_K2_per_mol_of_atoms": 1.35, "density_g_per_cm3": 9.92, "volume_Å3_per_atom": 12.24, "magnetic_order": "none", "formation_energy_with_spin_orbit_eV_per_atom": -1.226, "band_gap_with_spin_orbit_eV": 0.0, "states_at_fermi_level_with_spin_orbit_per_eV_per_atom": 0.59, "dimensions_of_bonding": 3, "is_polar": false, "nearest_neighbours_Å": {"Re–N": 1.99, "Ta–N": 2.05, "Ce–N": 2.37}, "neighbours": {"Ce": "8 N at 2.37 to 2.72 Å, 4 Ta at 3.21 to 3.65 Å, 4 Re at 3.22 to 3.65 Å and 6 Ce (2 at 3.91 and 4 at 3.98 Å) [2 more N at 3.21 to 3.22 Å]", "Ta": "6 N (2 at 2.05 and 4 at 2.07 Å) and 8 Ce at 3.21 to 3.65 Å [TaN₆ octahedron]", "Re": "6 N (2 at 1.99, 2 at 2.00 and 2 at 2.01 Å) and 6 Ce (2 at 3.22, 2 at 3.38 and 2 at 3.42 Å) [ReN₆ octahedron]", "N1": "1 Re at 2.00 Å, 1 Ta at 2.07 Å (Re–N–Ta 151°) and 3 Ce (1 at 2.40, 1 at 2.70 and 1 at 2.72 Å)", "N2": "1 Re at 2.01 Å, 1 Ta at 2.07 Å (Re–N–Ta 150°) and 3 Ce (1 at 2.41 and 2 at 2.71 Å)", "N3": "1 Re at 1.99 Å, 1 Ta at 2.05 Å (Re–N–Ta 154°) and 2 Ce at 2.37 and 2.48 Å"}, "shortest_distances_of_other_pairs_Å": {"Ta–Re": 3.94}, "lowest_mixture_of_other_formulas": [{"formula": "CeReN3", "space_group": "Pnma", "share_of_atoms": 0.5, "formation_energy_eV_per_atom": -0.945, "structure_is_by_analogy": true}, {"formula": "CeTaN3", "space_group": "Pnma", "share_of_atoms": 0.5, "formation_energy_eV_per_atom": -1.554, "structure_is_from": "our own calculations"}], "energy_above_that_mixture_meV_per_atom": 22}, "structure": {"cell": {"a": 5.528, "b": 5.618, "c": 9.626, "beta": 125.05}, "sites": [["Ce", "4e", 0.2454, 0.0478, 0.7499], ["Ta", "2a", 0, 0, 0], ["Re", "2d", 0.5, 0, 0.5], ["N", "4e", 0.1619, 0.1958, 0.4585], ["N", "4e", 0.2626, 0.7048, 0.4572], ["N", "4e", 0.3345, 0.0187, 0.2538]], "relaxed_in": "r²SCAN", "before_relaxation": {"source": "a calculated one from the Alexandria database", "space_group": "P2_1/c", "cell": {"a": 5.543, "b": 5.669, "c": 9.661, "beta": 124.92}, "sites": [["Ce", "4e", 0.2446, 0.0533, 0.7493], ["Ta", "2a", 0, 0, 0], ["Re", "2d", 0.5, 0, 0.5], ["N", "4e", 0.1577, 0.1948, 0.4569], ["N", "4e", 0.2628, 0.7037, 0.4558], ["N", "4e", 0.3372, 0.0214, 0.2532]]}}, "notes_on_the_results": {"notes": ["Through its 8 N, Ce shares faces with 1 Ta and 1 Re, edges with 4 Ce, 2 Ta and 2 Re, and corners with 6 Ce, 1 Ta and 1 Re. Through its 6 N, Ta shares faces with 2 Ce, edges with 4 Ce, and corners with 2 Ce and 6 Re. Through its 6 N, Re shares faces with 2 Ce, edges with 4 Ce, and corners with 2 Ce and 6 Ta.", "No lower state came from starting with parallel or opposed spins. The first, coarse run had moments, which died in the relaxation."]}, "run_times": {"relaxation_and_ground_state": ["The learned potential PET-MAD, first guess at the structure, which DFT may not use (20 atoms): 10 s on 4 vCPUs (Intel Xeon).", "r²SCAN single point (20 atoms, 36 k-points, spin-polarised): 26 s on 4 vCPUs (Intel Xeon).", "r²SCAN single point, 11 runs: from 8 s (20 atoms, 160 k-points, light settings) to 40 s (40 atoms, 80 k-points, spin-polarised, light settings) on 16 vCPUs, summing to 4.3 min.", "r²SCAN relaxation, 2 runs (20 atoms, 150 k-points, spin-polarised, 5 steps): 22 to 44 s each on 16 vCPUs.", "r²SCAN single point with band energies (20 atoms, 200 k-points, bands at 261 k-points): 65 s on 16 vCPUs (Intel Xeon).", "r²SCAN single point with density of states (20 atoms, 72 k-points, 576-point k-mesh for the density of states): 26 s on 16 vCPUs (Intel Xeon).", "r²SCAN+SOC single point with density of states (20 atoms, 72 k-points, 576-point k-mesh for the density of states): 2.1 min on 16 vCPUs (Intel Xeon).", "Together these used 2.4 vCPU-hours."]}}